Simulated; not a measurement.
{"subject": "Segregation of Ti in place of Si to the (211) twin boundary of WSi2 (C11b)", "series": ["Guests in place of Si at the (211) twin boundary of WSi2 (C11b), in which the guest changes", "Ti in place of Si at the grain boundaries of WSi2 (C11b), in which the boundary changes"], "method": "Plane-wave PAW r²SCAN, at a cutoff of 360 eV, with no spin–orbit coupling, zero-point energy or entropy. The periodic cell has 162 sites and one guest for every 0.85 nm² of the boundary, 8.4 Å from its images. Its size is fixed, and its second boundary, whose atoms are held, is 12.9 Å away. The learned potential PET-MAD proposed forms at the boundary from 47 starts. r²SCAN relaxed 4 of those forms, mostly the likeliest to be lowest. The perfect crystal, in a cell of 81 sites, was searched likewise. Throughout, the perfect crystal included, the guest replaces one Si atom. It may prefer another sort of site, which isn't compared here. A guest beside a vacancy wasn't tried, and a large one may lie lower there. Relaxations ran to 0.015 eV/Å, looser than the program's default, on 4 k-points with a Gaussian smearing of 0.25 eV. Each energy is a single point on 27 k-points, at a smearing of 0.15 eV, with a search for lower electronic states, extrapolated to no smearing. In those the program solves a few k-points and interpolates to the rest, which isn't its default, and the search's trials take a coarser mesh. The other cells' meshes are about as dense. The other methods are such single points on r²SCAN's lowest structures, scaled to their own volume of WSi2: PBEsol (330 eV, lengths × 0.9988) and RPBE (330 eV, lengths × 1.011). Neighbours are an element's atoms up to 1.25 times as far as its nearest. A segregation energy is a form's energy less that of the guest's lowest form in the perfect crystal, so a negative one means that the boundary binds it. The perfect crystal's lowest form was also relaxed in r²SCAN in a cell of 432 sites. That changes its lowest energy by -0.03 eV in r²SCAN, -0.02 eV in PBEsol and -0.02 eV in RPBE, and the segregation energies count from there. Whether the guest would dissolve or precipitate isn't tested.", "known_errors": "In our tests on 6 cases in conducting compounds, twice the area moved the lowest segregation energy by 0.03 eV on average (3% of the mean size, and at most 0.05 eV), and the change in the work of separation by 0.02 eV on average (2% of the mean size, and at most 0.03 eV). Harder searches on other potentials found a form over 0.05 eV lower, in the bulk or at the boundary, in 1 of 20 random cases, and on the faces in 1 of 20. The wider cells were of NiAl, RuAl and TiN, the searches were in those, ZrN and TaN, and neither had a silicide or an antisite. In MoSi2 and WSi2 a defect's energy can converge slowly with the cell's size. So a weak binding's sign may differ at a lower coverage. ", "lab_check": "Too few measurements could be compared to pass or fail our segregation energies in conducting compounds. Against the only one, a loosely measured free energy in NiAl, r²SCAN bound the guest too strongly, by 438% of the measured size.", "clean_boundary": {"method": "r²SCAN", "crystal": "C11b", "disorientation_deg": 42.16, "energy_J_m2": 1.596, "excess_volume_A": 0.22, "work_of_separation_J_m2": 3.33, "roomiest_hole_radius_A": 2.23, "roomiest_hole_radius_in_the_bulk_A": 1.74, "repeat_in_coincidence_cells": 1, "found_by": "A search of 1,173 trials on interatomic potentials, ranked by the learned PET-MAD, varied the grains' slide, the boundary's number of atoms and its repeat, at the crystal's composition. r²SCAN relaxed the lowest candidates, and this is the lowest of those that ended soundly, or the simplest that ties with it."}, "in_the_perfect_crystal": [{"form": "in place of Si", "r²SCAN": {"site_without_the_guest": {"neighbours": "9 Si at a mean 2.88 Å and 5 W at a mean 2.61 Å", "Voronoi_volume_A3": 13.4}, "guest_to_neighbours_A": {"Si": [2.6, 2.65, 2.65, 2.65, 2.65, 3.18, 3.18, 3.18, 3.18], "W": [2.63, 2.66, 2.66, 2.66, 2.67]}, "guest_Voronoi_volume_A3": 13.9, "largest_move_of_the_host_A": 0.05, "guest_Bader_charge_e": 1.33, "guest_Hirshfeld_moment_muB": 0.0}, "PBEsol": {"guest_Hirshfeld_moment_muB": 0.0}, "RPBE": {"guest_Hirshfeld_moment_muB": 0.0}}], "at_the_boundary": [{"form": "in place of Si, on the plane (the roomiest site)", "such_places_per_nm2": 3.51, "r²SCAN": {"site_without_the_guest": {"neighbours": "7 Si at a mean 2.82 Å and 6 W at a mean 2.87 Å", "Voronoi_volume_A3": 15.3}, "guest_to_neighbours_A": {"Si": [2.6, 2.67, 2.67, 2.71, 2.71, 3.14, 3.14], "W": [2.69, 2.69, 2.72, 2.8, 3.2, 3.2]}, "guest_Voronoi_volume_A3": 15.5, "largest_move_of_the_host_A": 0.07, "guest_Bader_charge_e": 1.33, "guest_Hirshfeld_moment_muB": 0.0, "segregation_energy_eV": -2.42}, "PBEsol": {"guest_Hirshfeld_moment_muB": 0.0}, "RPBE": {"guest_Hirshfeld_moment_muB": 0.0}}, {"form": "in place of Si, 1.2 Å from the plane", "such_places_per_nm2": 7.02, "r²SCAN": {"site_without_the_guest": {"neighbours": "5 Si at a mean 2.59 Å and 4 W at a mean 2.59 Å", "Voronoi_volume_A3": 13.9}, "guest_off_that_site_A": 0.31, "guest_to_neighbours_A": {"Si": [2.37, 2.62, 2.64, 2.66, 2.72], "W": [2.66, 2.66, 2.74, 2.78]}, "guest_Voronoi_volume_A3": 14.8, "largest_move_of_the_host_A": 0.21, "guest_Bader_charge_e": 1.26, "guest_Hirshfeld_moment_muB": 0.0, "segregation_energy_eV": -0.67}}, {"form": "in place of Si, 2.5 Å from the plane", "such_places_per_nm2": 7.02, "r²SCAN": {"site_without_the_guest": {"neighbours": "8 Si at a mean 2.84 Å and 5 W at a mean 2.64 Å", "Voronoi_volume_A3": 13.9}, "guest_off_that_site_A": 0.51, "guest_to_neighbours_A": {"Si": [2.56, 2.56, 2.66, 2.73, 2.73, 2.83, 2.95], "W": [2.6, 2.62, 2.7, 2.87, 3.14]}, "guest_Voronoi_volume_A3": 14.6, "largest_move_of_the_host_A": 0.22, "guest_Bader_charge_e": 1.3, "guest_Hirshfeld_moment_muB": 0.0, "segregation_energy_eV": -0.65}}, {"form": "in place of Si, on the plane (the tightest site)", "such_places_per_nm2": 3.51, "r²SCAN": {"site_without_the_guest": {"neighbours": "5 Si at a mean 2.59 Å and 4 W at a mean 2.48 Å", "Voronoi_volume_A3": 13.2}, "guest_off_that_site_A": 0.4, "guest_to_neighbours_A": {"Si": [2.4, 2.52, 2.52, 2.64, 2.64], "W": [2.46, 2.53, 2.76, 2.76]}, "guest_Voronoi_volume_A3": 13.9, "largest_move_of_the_host_A": 0.25, "guest_Bader_charge_e": 1.14, "guest_Hirshfeld_moment_muB": 0.0, "segregation_energy_eV": -0.29}}], "lowest_form": {"segregation_energy_eV": {"r²SCAN": -2.42, "PBEsol": -2.29, "RPBE": -2.19}, "agreement": "The methods agree on the sign. In r²SCAN, PBEsol and RPBE the boundary binds the guest. They span 0.23 eV, or 10% of the largest."}, "cohesion": {"method": "The cell is parted at the weakest cut that was found for the clean boundary (others may be as weak) by 13 Å of vacuum, with a dipole correction, and relaxed. The change in the work of separation is the guest's energy on the faces less that in its lowest form at the boundary (Rice and Wang's measure), so a positive one strengthens it and a negative one embrittles it. This is ideal brittle parting, with no plasticity, and it matters only as far as the guest gathers there. r²SCAN relaxed 3 of the potential's forms on the faces.", "lab_check": "Too few measurements could be compared to pass or fail our changes to cohesion in conducting compounds. r²SCAN had the right sign for 0 of 2 guests that mechanical tests find to strengthen NiAl's boundaries, or for 2 of 2 with the guest left where the cut finds it. No other compound was checked.", "with_the_guest_in_its_lowest_form_on_or_just_under_either_face": {"form": "in place of Si, 0.7 Å beneath the outermost plane of a face that ends in Si, though open to the vacuum", "r²SCAN": {"site_without_the_guest": {"neighbours": "4 Si at a mean 2.59 Å and 4 W at a mean 2.61 Å"}, "guest_off_that_site_A": 0.69, "guest_to_neighbours_A": {"Si": [2.61, 2.64, 2.66, 2.82, 3.11], "W": [2.72, 2.76, 2.78, 3.24]}, "largest_move_of_the_host_A": 0.14, "guest_Bader_charge_e": 1.3, "guest_Hirshfeld_moment_muB": 0.0, "change_in_work_function_eV": -0.06, "segregation_energy_eV": -1.36}, "PBEsol": {"guest_Hirshfeld_moment_muB": 0.0}, "RPBE": {"guest_Hirshfeld_moment_muB": 0.0}, "change_in_work_of_separation_eV_per_guest": {"r²SCAN": 1.06, "PBEsol": 0.91, "RPBE": 0.86}, "at_this_coverage": {"r²SCAN": {"J_m2": 0.2, "percent_of_the_clean_work": 6.0}}, "agreement": "The methods agree on the sign. In r²SCAN, PBEsol and RPBE it raises the work of separation of the boundary. They span 0.20 eV, or 19% of the largest."}, "with_the_guest_left_where_that_cut_finds_it": {"form": "in place of Si, 0.6 Å beneath the outermost plane of a face that ends in Si, though open to the vacuum", "r²SCAN": {"site_without_the_guest": {"neighbours": "4 Si at a mean 2.55 Å and 4 W at a mean 2.62 Å"}, "guest_off_that_site_A": 0.31, "guest_to_neighbours_A": {"Si": [2.53, 2.55, 2.59, 2.82], "W": [2.65, 2.7, 2.72, 2.9]}, "largest_move_of_the_host_A": 0.09, "guest_Bader_charge_e": 1.27, "guest_Hirshfeld_moment_muB": 0.23, "change_in_work_function_eV": 0.0, "segregation_energy_eV": -0.93}, "PBEsol": {"guest_Hirshfeld_moment_muB": 0.0}, "RPBE": {"guest_Hirshfeld_moment_muB": 0.01}, "change_in_work_of_separation_eV_per_guest": {"r²SCAN": 1.49, "PBEsol": 1.31, "RPBE": 1.28}, "at_this_coverage": {"r²SCAN": {"J_m2": 0.28, "percent_of_the_clean_work": 8.4}}, "agreement": "The methods agree on the sign. In r²SCAN, PBEsol and RPBE it raises the work of this parting, which isn't the easiest. They span 0.21 eV, or 14% of the largest."}}, "structure": {"about": "The lowest form at the boundary, relaxed in r²SCAN, in Å, from the guest outwards. The boundary is normal to z.", "cell": [[9.336, 3.967, 0.0], [-2.873, 7.935, 0.0], [0.0, 0.0, 25.862]], "atoms": "Ti 0.00 0.00 0.00; Si 2.23 -1.34 0.00; Si 0.31 2.35 1.22; Si 0.31 2.35 -1.22; W -1.93 1.01 -1.58; W -1.93 1.01 1.58; Si -1.82 -1.58 -1.24; Si -1.82 -1.58 1.24; W 2.44 1.19 0.00; W 0.22 -2.79 0.00; Si 0.98 -1.79 -2.39; Si 0.98 -1.79 2.39; W 1.03 0.73 2.94; W 1.03 0.73 -2.94; Si -1.11 -0.65 -3.44; Si -1.11 -0.65 3.44; Si 3.19 -0.40 1.99; Si 3.19 -0.40 -1.99; Si -2.85 2.67 0.00; Si 2.13 3.89 0.00; Si -1.14 1.89 -3.88; Si -1.14 1.89 3.88; Si -1.86 3.58 -2.01; Si -1.86 3.58 2.01; Si -4.02 -0.39 -2.01; Si -4.03 -0.39 2.01; W -1.11 -3.22 -2.97; W -1.12 -3.22 2.97; Si 3.15 2.15 2.44; Si 3.15 2.15 -2.44; Si -2.17 -4.00 0.00; W 3.18 -3.01 1.57; W 3.18 -3.01 -1.57; Si 1.05 3.30 3.43; Si 1.05 3.31 -3.43; W -4.81 1.18 0.00; Si 4.38 2.65 0.00; Si -4.05 2.16 -2.47; Si -4.05 2.16 2.47; Si 1.75 -0.93 -4.83; Si 1.75 -0.93 4.83; W -3.99 -2.98 -1.58; W -3.99 -2.98 1.58; W -3.28 0.49 -4.36; W -3.28 0.49 4.36; Si -3.29 -2.08 -3.88; Si -3.29 -2.08 3.88; Si 5.36 -1.61 1.22; Si 5.37 -1.60 -1.22; Si -0.41 -2.35 -5.27; Si -0.41 -2.35 5.27; Si 1.74 1.61 -5.28; Si 1.74 1.61 5.28; W -0.41 0.22 -5.77; W -0.41 0.22 5.77; W 1.75 -3.48 4.35; W 1.75 -3.48 -4.35; W 3.90 0.49 4.34; W 3.90 0.49 -4.34; Si 3.89 -2.09 3.86; Si 3.89 -2.09 -3.86; W 3.19 4.71 2.97; W 3.19 4.71 -2.97; Si -3.27 3.04 -4.85; Si -3.28 3.04 4.85; Si -3.26 -4.62 -3.43; Si -3.26 -4.62 3.43; Si -0.41 2.79 -6.23; Si -0.41 2.79 6.23; Si -2.56 -1.18 -6.24; Si -2.56 -1.18 6.24; Si 3.90 3.04 4.85; Si 3.90 3.04 -4.85; Si -2.57 1.36 -6.70; Si -2.57 1.36 6.70; W 1.74 4.19 5.77; W 1.74 4.19 -5.77; W -2.57 -3.75 -5.77; W -2.57 -3.75 5.77; W 2.47 -0.04 7.16; W 2.47 -0.04 -7.16; Si 2.46 -2.61 -6.70; Si 2.46 -2.61 6.70; Si -5.44 1.62 -5.28; Si -5.44 1.62 5.28; Si 0.32 -1.43 -7.67; Si 0.32 -1.43 7.67; Si 4.62 -1.18 6.24; Si 4.62 -1.18 -6.24; Si 0.30 1.11 -8.09; Si 0.30 1.11 8.09; W 0.31 -4.00 7.17; W 0.31 -4.00 -7.17; Si 4.62 1.36 6.70; Si 4.62 1.36 -6.70; Si 2.47 2.53 -7.67; Si 2.47 2.53 7.67; W -4.71 -0.04 -7.17; W -4.71 -0.04 7.17; Si -1.85 -2.86 -8.09; Si -1.85 -2.86 8.09; W -1.84 -0.31 -8.59; W -1.84 -0.31 8.59; W 0.31 3.66 -8.59; W 0.31 3.66 8.59; Si -4.71 2.53 -7.67; Si -4.71 2.53 7.67; Si -1.84 2.27 -9.07; Si -1.84 2.27 9.07; Si 3.19 -1.70 -9.07; Si 3.19 -1.70 9.07; Si 2.46 5.08 8.09; Si 2.46 5.08 -8.09; W 1.02 -0.56 -9.98; W 1.02 -0.56 9.98; Si 3.16 0.83 9.51; Si 3.16 0.83 -9.51; Si -3.99 -1.70 -9.07; Si -3.99 -1.70 9.07; Si 1.00 -3.13 9.51; Si 1.00 -3.13 -9.51; W 5.34 -0.31 -8.59; W 5.34 -0.31 8.59; Si -4.02 0.83 9.51; Si -4.02 0.83 -9.51; Si -1.09 -1.97 10.49; Si -1.09 -1.97 -10.49; Si 1.06 2.00 -10.49; Si 1.06 2.00 10.49; W 3.17 3.40 -9.98; W 3.17 3.40 9.98; Si -1.11 0.57 -10.94; Si -1.11 0.57 10.94; W -1.14 -4.53 9.98; W -1.14 -4.53 -9.98; W -1.11 3.17 -11.36; W -3.27 -0.80 -11.36; W -1.11 3.17 11.36; W -3.27 -0.80 11.36; Si 1.04 4.54 -10.94; Si 1.04 4.54 10.94; Si -3.27 -3.40 -10.94; Si -3.27 -3.40 10.94; W 3.92 -0.80 -11.36; W 3.92 -0.80 11.36; Si 1.73 -2.19 -11.72; Si 1.73 -2.19 11.72; Si 6.09 -1.97 10.49; Si 6.09 -1.97 -10.49; Si -3.30 1.78 -11.72; Si -3.30 1.78 11.72; Si 3.88 1.78 -11.72; Si 3.88 1.78 11.72; W -0.33 -0.99 12.93; Si -0.15 1.50 12.93; Si 2.08 0.23 12.93; Si -2.30 -2.46 12.93; W 1.83 2.98 12.93; Si -0.07 -3.73 12.93; Si -5.10 0.23 12.93; Si 4.88 -2.46 12.93; W -2.48 -4.96 12.93"}, "run_times": ["relaxations with the learned potential PET-MAD, which propose the guest's sites, 3 runs (81 to 162 atoms): 40 to 214 s each on 16 vCPUs (AMD EPYC, Intel Xeon).", "r²SCAN relaxation, 14 runs (81 to 162 atoms): 48 to 608 s each on 8 vCPUs (AMD EPYC, AMD EPYC 9755, Intel Xeon).", "r²SCAN single point, with a search for lower electronic states, in the DFT code, 4 runs (81 atoms): 205 to 315 s each on 8 vCPUs (AMD EPYC).", "PBEsol stresses of the perfect crystal, for its lattice, in the DFT code (3 atoms): 22 s on 16 vCPUs (AMD EPYC).", "PBEsol single point, with a search for lower electronic states, in the DFT code, 4 runs (81 atoms): 87 to 376 s each on 8 vCPUs (AMD EPYC, Intel Xeon).", "RPBE stresses of the perfect crystal, for its lattice, in the DFT code (3 atoms): 25 s on 16 vCPUs (AMD EPYC).", "RPBE single point, with a search for lower electronic states, in the DFT code, 4 runs (81 atoms): 119 to 217 s each on 8 vCPUs (AMD EPYC, Intel Xeon).", "r²SCAN single point, with a search for lower electronic states, in the DFT code, 5 runs (162 atoms): 425 to 731 s each on 16 vCPUs (AMD EPYC, Intel Xeon).", "PBEsol single point, with a search for lower electronic states, in the DFT code, 3 runs (162 atoms): 245 to 557 s each on 16 vCPUs (AMD EPYC, Intel Xeon).", "RPBE single point, with a search for lower electronic states, in the DFT code, 2 runs (162 atoms): 222 to 408 s each on 16 vCPUs (AMD EPYC, Intel Xeon).", "r²SCAN single point, with a search for lower electronic states, in the DFT code (162 atoms): 34 s on one H200.", "r²SCAN single point, with a search for lower electronic states, in the DFT code, 4 runs (162 to 432 atoms): 45 to 60 s each on one H100.", "PBEsol single point, with a search for lower electronic states, in the DFT code, 4 runs (162 to 432 atoms): 21 to 29 s each on one H100.", "RPBE single point, with a search for lower electronic states, in the DFT code, 5 runs (162 to 432 atoms): 21 to 43 s each on one H100.", "r²SCAN relaxation (432 atoms): 16 s on one H100."]}